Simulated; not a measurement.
{"formula": "MgSiO3", "space_group": "R-3", "property": "cell", "units": {"volume": "Å³ per atom", "a": "Å", "c": "Å"}, "notes": ["A calculated cell leaves out zero-point and thermal expansion, unless its method names them.", "The starting structure is a calculated one from the Materials Project, with 10 atoms in the primitive cell.", "A method without structure_from relaxed the crystal itself. Its time sums all of its runs on this crystal, with any search of magnetic orders. A method with structure_from starts from that ground state, whose runs its time leaves out, and so does one with relaxed_again_from, which then relaxes the crystal by its own method. Runs on elements and free atoms, which many crystals share, are mostly left out too. Machines differ, so like runs' times can differ severalfold. K-points are counted before symmetry."], "calculated": {"the local density approximation": [{"method": "LDA", "program": "our DFT code", "values": {"volume": 8.57, "a": 4.701, "c": 13.427}, "vCPU_hours": 0.038, "longest_run": "Our DFT code, LDA relaxation (10 atoms, 100 k-points, 7 steps): 10 s on 4 vCPUs (Intel Xeon)"}], "GGAs": [{"method": "AM05", "program": "VASP 6.6.1", "values": {"volume": 8.88, "a": 4.751, "c": 13.623}}, {"method": "BLYP", "program": "our DFT code", "values": {"volume": 9.22, "a": 4.809, "c": 13.806}, "vCPU_hours": 0.044, "longest_run": "Our DFT code, BLYP relaxation (10 atoms, 100 k-points, 10 steps): 16 s on 4 vCPUs (Intel Xeon)"}, {"method": "PBE", "program": "our DFT code", "values": {"volume": 9.06, "a": 4.783, "c": 13.723}, "vCPU_hours": 0.037, "longest_run": "Our DFT code, PBE relaxation (10 atoms, 100 k-points, 7 steps): 10 s on 4 vCPUs (Intel Xeon)"}, {"method": "PBEsol", "program": "our DFT code", "values": {"volume": 8.84, "a": 4.746, "c": 13.592}, "vCPU_hours": 0.041, "longest_run": "Our DFT code, PBEsol single point with band energies (10 atoms, 100 k-points, bands at 139 k-points): 11 s on 4 vCPUs (Intel Xeon)"}, {"method": "revPBE", "program": "our DFT code", "values": {"volume": 9.24, "a": 4.81, "c": 13.835}, "vCPU_hours": 0.044, "longest_run": "Our DFT code, revPBE relaxation (10 atoms, 100 k-points, 9 steps): 14 s on 4 vCPUs (Intel Xeon)"}, {"method": "RPBE", "program": "our DFT code", "values": {"volume": 9.29, "a": 4.818, "c": 13.869}, "vCPU_hours": 0.049, "longest_run": "Our DFT code, RPBE relaxation (10 atoms, 100 k-points, 9 steps): 17 s on 4 vCPUs (Intel Xeon)"}], "GGAs with dispersion forces": [{"method": "BEEF-vdW", "program": "VASP 6.6.1", "values": {"volume": 9.1, "a": 4.789, "c": 13.748}}, {"method": "optB86b-vdW", "program": "VASP 6.6.1", "values": {"volume": 8.92, "a": 4.765, "c": 13.618}}, {"method": "optB88-vdW", "program": "VASP 6.6.1", "values": {"volume": 8.96, "a": 4.772, "c": 13.633}}, {"method": "PBE+D3", "program": "our DFT code", "values": {"volume": 8.85, "a": 4.751, "c": 13.587}, "vCPU_hours": 0.04, "longest_run": "Our DFT code, PBE+D3 relaxation (10 atoms, 100 k-points, 6 steps): 10 s on 4 vCPUs (Intel Xeon)"}, {"method": "rev-vdW-DF2", "program": "VASP 6.6.1", "values": {"volume": 8.94, "a": 4.766, "c": 13.628}}, {"method": "revPBE+D3", "program": "our DFT code", "values": {"volume": 8.82, "a": 4.747, "c": 13.558}, "vCPU_hours": 0.034, "longest_run": "Our DFT code, revPBE+D3 relaxation (10 atoms, 100 k-points, 7 steps): 10 s on 4 vCPUs (Intel Xeon)"}, {"method": "rVV10", "program": "VASP 6.6.1", "values": {"volume": 9.11, "a": 4.799, "c": 13.7}}, {"method": "vdW-DF-cx", "program": "VASP 6.6.1", "values": {"volume": 8.91, "a": 4.761, "c": 13.616}}, {"method": "vdW-DF2", "program": "VASP 6.6.1", "values": {"volume": 9.32, "a": 4.834, "c": 13.814}}, {"method": "vdW-DF3-opt2", "program": "VASP 6.6.1", "values": {"volume": 8.9, "a": 4.76, "c": 13.604}}], "meta-GGAs": [{"method": "LAK", "program": "VASP 6.6.1", "values": {"volume": 8.78, "a": 4.737, "c": 13.556}}, {"method": "MS2", "program": "VASP 6.6.1", "values": {"volume": 8.75, "a": 4.731, "c": 13.539}}, {"method": "revTPSS", "program": "VASP 6.6.1", "values": {"volume": 8.89, "a": 4.756, "c": 13.618}}, {"method": "r²SCAN", "program": "our DFT code", "values": {"volume": 8.76, "a": 4.731, "c": 13.562}, "vCPU_hours": 0.068, "longest_run": "Our DFT code, r²SCAN single point with band energies (10 atoms, 100 k-points, bands at 139 k-points): 15 s on 4 vCPUs (Intel Xeon)"}, {"method": "r²SCAN", "program": "VASP 6.6.1", "values": {"volume": 8.74, "a": 4.729, "c": 13.536}}, {"method": "r²SCAN+D3", "program": "our DFT code", "values": {"volume": 8.67, "a": 4.717, "c": 13.5}, "vCPU_hours": 0.062, "longest_run": "Our DFT code, r²SCAN+D3 single point with band energies (10 atoms, 100 k-points, bands at 139 k-points): 15 s on 4 vCPUs (Intel Xeon)"}, {"method": "r²SCAN+D4", "program": "our DFT code", "values": {"volume": 8.7, "a": 4.721, "c": 13.516}, "vCPU_hours": 0.067, "longest_run": "Our DFT code, r²SCAN+D4 relaxation (10 atoms, 100 k-points, 7 steps): 22 s on 4 vCPUs (Intel Xeon)"}, {"method": "r²SCAN+rVV10", "program": "our DFT code", "values": {"volume": 8.71, "a": 4.724, "c": 13.521}, "vCPU_hours": 0.091, "longest_run": "Our DFT code, r²SCAN+rVV10 relaxation (10 atoms, 100 k-points, 6 steps): 28 s on 4 vCPUs (Intel Xeon)"}, {"method": "SCAN", "program": "VASP 6.6.1", "values": {"volume": 8.7, "a": 4.722, "c": 13.51}}], "hybrid functionals": [{"method": "B3LYP", "program": "our DFT code", "values": {"volume": 8.89, "a": 4.751, "c": 13.643}, "vCPU_hours": 0.15, "longest_run": "Our DFT code, B3LYP relaxation (10 atoms, 50 k-points, 6 steps): 17 s on 16 vCPUs (Intel Xeon)"}, {"method": "HSE06", "program": "our DFT code", "values": {"volume": 8.74, "a": 4.724, "c": 13.562}, "vCPU_hours": 0.2, "longest_run": "Our DFT code, HSE06 relaxation (10 atoms, 50 k-points, 6 steps): 24 s on 16 vCPUs (AMD EPYC)"}, {"method": "HSE06+D3", "program": "our DFT code", "values": {"volume": 8.53, "a": 4.692, "c": 13.424}, "vCPU_hours": 0.25, "longest_run": "Our DFT code, r²SCAN+rVV10 relaxation (10 atoms, 100 k-points, 6 steps): 28 s on 4 vCPUs (Intel Xeon)"}, {"method": "HSEsol", "program": "our DFT code", "values": {"volume": 8.59, "a": 4.7, "c": 13.474}, "vCPU_hours": 0.29, "longest_run": "Our DFT code, HSEsol relaxation (10 atoms, 50 k-points, 6 steps): 40 s on 16 vCPUs (AMD EPYC)"}, {"method": "PBE0", "program": "our DFT code", "values": {"volume": 8.74, "a": 4.724, "c": 13.561}, "vCPU_hours": 0.14, "longest_run": "Our DFT code, PBE0 single point with band energies (10 atoms, 4×4×4 k-mesh, bands at 1 k-point): 12 s on 16 vCPUs (AMD EPYC)"}, {"method": "r²SCAN0", "program": "our DFT code", "values": {"volume": 8.58, "a": 4.697, "c": 13.472}, "vCPU_hours": 0.16, "longest_run": "Our DFT code, r²SCAN0 relaxation (10 atoms, 50 k-points, 6 steps): 14 s on 16 vCPUs (AMD EPYC)"}, {"method": "r²SCANh", "program": "our DFT code", "values": {"volume": 8.69, "a": 4.717, "c": 13.525}, "vCPU_hours": 0.14, "longest_run": "Our DFT code, r²SCANh relaxation (10 atoms, 50 k-points, 6 steps): 13 s on 16 vCPUs (Intel Xeon)"}]}, "without_a_value": [{"methods": ["OFR2 in VASP"], "why": "Our set-up doesn't run it."}]}